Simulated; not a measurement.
{"formula": "Bi2InO4Br", "space_group": "P4/mmm", "property": "effective masses", "method": {"name": "r²SCAN without spin–orbit coupling or phonons, as the bare bands' conductivity masses, averaged over each edge's carriers at 300 K", "program": "The DFT code and BoltzTraP2 26.3.1", "known_error": "Without spin–orbit coupling, masses in compounds of Tl, Pb, Bi, Po or At can be far off, and in our tests on two lead chalcogenides were about four times the measured ones or more."}, "notes": ["A carrier's mass is the harmonic mean over directions.", "The distance to the next band is the least at one k-point, among the states within 0.1 eV of the edge.", "Spin–orbit coupling on its heavy atoms can change the masses markedly.", "The remaining notes are on the crystal's structure and ground state.", "The gap of an oxide of Zn, Cd, In or tetravalent Sn in r²SCAN is often half the real one.", "With spin–orbit coupling a gap in r²SCAN is usually too narrow, so it needn't be nearer the real one than the gap without."], "values": {"electron_mass_mₑ": 0.27, "electron_masses_by_direction_mₑ": {"in the ab plane": 0.22, "along c": 0.46}, "electron_density_of_states_mass_mₑ": 0.28, "effective_density_of_conduction_states_at_300_K_per_cm3": 3.7e+18, "conduction_bottom_at": "Γ", "distance_to_the_next_conduction_band_eV": 1.53, "hole_mass_mₑ": 0.95, "hole_masses_by_direction_mₑ": {"in the ab plane": 1.0, "along c": 0.82}, "hole_density_of_states_mass_mₑ": 1.8, "effective_density_of_valence_states_at_300_K_per_cm3": 5.9e+19, "valence_top_at": "R", "distance_to_the_next_valence_band_eV": 0.72}, "structure": {"cell": {"a": 3.823, "c": 9.25}, "sites": [["Bi", "2g", 0, 0, 0.2646], ["In", "1c", 0.5, 0.5, 0], ["O", "4i", 0, 0.5, 0.1427], ["Br", "1d", 0.5, 0.5, 0.5]], "relaxed_in": "r²SCAN", "starting_structure": "a calculated one, made by putting other elements into a structure from the Materials Project or the Crystallography Open Database and relaxing it with the learned potential PET-OMat"}, "ground_state": {"method": "r²SCAN", "program": "dft", "energy_above_hull_meV_per_atom": 18, "magnetic_order": "none"}, "run_times": {"this_property": ["r²SCAN single point with band energies, 3 runs (8 atoms, 72 k-points): from 7 s (bands at 60 k-points) to 21 s (bands at 219 k-points) on 4 vCPUs (Intel Xeon), summing to 37 s.", "r²SCAN single point with band energies, 3 runs (8 atoms, 72 k-points): from 6 s (bands at 320 k-points) to 8 s (bands at 255 k-points) on 16 vCPUs (Intel Xeon), summing to 20 s.", "BoltzTraP2, band interpolation and Boltzmann transport (8 atoms, 2 bands, 544 irreducible k-points): 20 s on 4 vCPUs (Intel Xeon).", "Together these used 9.1 vCPU-minutes."]}}